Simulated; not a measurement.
{"formula": "Zr5AlSb2", "space_group": "I4/mcm", "property": "relaxed structure and formation energy", "method": {"name": "r²SCAN", "program": "dft", "known_error": "On compounds other than oxides and halides in our tests, it missed measured formation enthalpies by 0.06 eV per atom and volumes by 1.6% on average. Its competing phases and elements may have used any of our builds. Put on one zero, their energies agreed within 0.13 meV per atom in nine of ten, but about one magnetic run in fifty ended in another state."}, "notes": ["A learned potential took the relaxation's first steps, and DFT finished it. No distortion of lower symmetry was looked for, except any that an order of spins or orbitals brings, so the crystal may be unstable against one.", "The values with spin–orbit coupling rest on a further run, with no atom moved. All the others leave it out.", "The hull is built from a list of measured and predicted phases of these elements, in the same method. Most of those were relaxed by a learned potential and then loosely by DFT, which in a few left the potential's cell as it was.", "In our tests the cohesive energies of 22 transition metals missed by 0.4 eV per atom on average, and a compound carries its elements' errors in proportion.", "The states at the Fermi level are averaged over about 0.1 eV.", "A label such as Zr1 counts that element's sites, in the structure's order.", "The formation energy is relative to ω-Zr (lower in r²SCAN than its usual form), fcc Al and rhombohedral Sb.", "Our list of phases has no other structure of this formula, so none was compared."], "values": {"formation_energy_eV_per_atom": -0.755, "energy_above_hull_meV_per_atom": 0, "cohesive_energy_eV_per_atom": 5.4, "band_gap_eV": 0.0, "states_at_fermi_level_per_eV_per_atom": 0.53, "unenhanced_sommerfeld_coefficient_mJ_per_K2_per_mol_of_atoms": 1.24, "density_g_per_cm3": 6.99, "volume_Å3_per_atom": 21.58, "magnetic_order": "none", "formation_energy_with_spin_orbit_eV_per_atom": -0.755, "band_gap_with_spin_orbit_eV": 0.0, "states_at_fermi_level_with_spin_orbit_per_eV_per_atom": 0.53, "dimensions_of_bonding": 3, "is_polar": false, "nearest_neighbours_Å": {"Al–Al": 2.77, "Zr–Zr": 2.77, "Zr–Al": 2.89, "Zr–Sb": 2.92}, "neighbours": {"Zr1": "10 Zr (2 at 2.77 and 8 at 3.58 Å) and 4 Sb at 2.92 Å", "Zr2": "2 Al at 2.89 Å, 4 Sb (1 at 2.96, 1 at 3.00 and 2 at 3.24 Å) and 9 Zr at 3.26 to 3.59 Å", "Al": "2 Al at 2.77 Å and 8 Zr at 2.89 Å", "Sb": "10 Zr at 2.92 to 3.24 Å"}, "shortest_distances_of_other_pairs_Å": {"Sb–Sb": 3.9}, "lowest_mixture_of_other_formulas": [{"formula": "Zr6AlSb2", "space_group": "P-62m", "share_of_atoms": 0.675, "formation_energy_eV_per_atom": -0.674, "structure_is_from": "Alexandria"}, {"formula": "Zr5AlSb3", "space_group": "P6_3/mcm", "share_of_atoms": 0.3, "formation_energy_eV_per_atom": -0.801, "structure_is_from": "the Materials Project"}, {"formula": "ZrAl2", "space_group": "P6_3/mmc", "share_of_atoms": 0.025, "formation_energy_eV_per_atom": -0.607, "structure_is_from": "the Materials Project"}], "energy_above_that_mixture_meV_per_atom": -45}, "structure": {"cell": {"a": 11.155, "c": 5.549}, "sites": [["Zr", "4b", 0, 0.5, 0.25], ["Zr", "16k", 0.0767, 0.2144, 0], ["Al", "4a", 0, 0, 0.25], ["Sb", "8h", 0.1631, 0.6631, 0]], "relaxed_in": "r²SCAN", "before_relaxation": {"source": "a guess, made by putting other elements into a known structure and scaling its cell", "space_group": "I4/mcm", "cell": {"a": 11.072, "c": 5.487}, "sites": [["Zr", "4b", 0, 0.5, 0.25], ["Zr", "16k", 0.0756, 0.2187, 0], ["Al", "4a", 0, 0, 0.25], ["Sb", "8h", 0.1638, 0.6638, 0]]}}, "notes_on_the_results": {"notes": ["The relaxed crystal is itself among the listed phases, one from our own calculations.", "No lower state came from starting with parallel spins. The first, coarse run had moments, which died in the relaxation."]}, "run_times": {"relaxation_and_ground_state": ["The learned potential PET-MAD, first guess at the structure, which DFT may not use (16 atoms): 14 s on 4 vCPUs (AMD EPYC).", "r²SCAN single point, 2 runs (16 atoms): 16 s (160 k-points, light settings) and 19 s (24 k-points, spin-polarised) on 4 vCPUs (AMD EPYC).", "r²SCAN single point, 3 runs (16 atoms): from 10 s to 13 s (both of those: 160 k-points, spin-polarised, light settings) on 16 vCPUs (AMD EPYC), summing to 34 s.", "r²SCAN relaxation, 2 runs (16 atoms, 160 k-points, spin-polarised, 4 steps): 22 s each on 16 vCPUs (AMD EPYC).", "r²SCAN single point with band energies (16 atoms, 160 k-points, bands at 82 k-points): 15 s on 16 vCPUs (AMD EPYC).", "r²SCAN single point with density of states (16 atoms, 81 k-points, 648-point k-mesh for the density of states): 13 s on 16 vCPUs (AMD EPYC).", "r²SCAN+SOC single point with density of states (16 atoms, 81 k-points, 648-point k-mesh for the density of states): 39 s on 16 vCPUs (AMD EPYC).", "Together these used 42 vCPU-minutes."]}}